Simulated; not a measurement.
{"formula": "Y6PdSe2S3", "space_group": "C2/m", "property": "optical response and colour of a metal", "method": {"name": "r²SCAN", "program": "dft", "known_error": "In our tests on 21 metals, its reflectance near 633 nm missed the measured one by 4 percentage points in the median, but by 19 to 28 in copper, TiN and AuAl₂, and in an earlier test by 38 in VN."}, "notes": ["The spectrum is that of independent particles, without local fields or spin–orbit coupling. The free electrons' damping isn't calculated, but taken as 0.1 eV. The transitions between bands are smeared by 0.1 eV, and their lifetimes, which would smooth peaks and dips, are left out.", "A reflectance is a flat surface's at normal incidence, and the colour is that of its mirror reflection in daylight. They and ε are means over polarisations. The film is free-standing and has that mean ε, and the sunlight is AM1.5G. The sphere is far smaller than the wavelength, and a value for a range is a mean over photon energy.", "The lowest plasmon is taken as the first energy at which ε₁ rises through zero with an ε₂ under 2, or under 5 if that zero is sharp. The strongest peak of energy loss can lie far higher. Over 8 eV ε₁ often grazes zero, so the plasmon can be many eV wide, and another zero could have counted. Its energy hasn't been tested against measurement."], "structure": {"cell": {"a": 17.509, "b": 3.951, "c": 8.07, "beta": 103.2}, "sites": [["Y", "4i", 0.1633, 0, 0.5954], ["Y", "4i", 0.1675, 0, 0.0739], ["Y", "4i", 0.4968, 0, 0.2445], ["Pd", "2a", 0, 0, 0], ["Se", "4i", 0.3322, 0, 0.6616], ["S", "2c", 0, 0, 0.5], ["S", "4i", 0.33, 0, 0.1659]], "relaxed_in": "r²SCAN", "starting_structure": "a calculated one from the Alexandria database"}, "values": {"unscreened_plasma_energy_of_free_electrons_eV": 2.74, "least_unscreened_plasma_energy_over_polarisations_eV": 2.11, "polarisation_of_plasmon_and_onset": "in the direction in which the crystal conducts best", "lowest_plasmon_eV": 12.61, "interband_onset_eV": null, "reflectance_percent": {"450 nm": 23, "550 nm": 43, "633 nm": 57, "650 nm": 59}, "permittivity_at_633_nm": {"ε1": -5.0, "ε2": 7.0}, "interband_ε2": {"0.5 eV": 55, "0.75 eV": 35, "1 eV": 27, "1.25 eV": 23, "1.5 eV": 14, "2 eV": 6.5, "3 eV": 3.7, "5 eV": 5.5}, "plasmonic_quality_−ε1/ε2_at_633_nm": 0.72, "colour_CIELAB": {"L*": 72, "a*": 5, "b*": 26, "C*": 26}, "sunlight_absorbed_by_an_opaque_piece_percent": 46, "daylight_through_a_10_nm_film_percent": 58, "width_of_hyperbolic_range_eV": 0.0, "absorption_of_a_small_sphere_in_water_um2_per_um3": {"400 to 700 nm": 36, "700 to 1350 nm": 8.0}, "mean_interband_ε2_from_800_to_2500_nm": 29}, "ground_state": {"method": "r²SCAN", "program": "dft", "energy_above_hull_meV_per_atom": 27, "magnetic_order": "none"}, "notes_on_the_results": {"notes": ["The free electrons' plasma energy is 2.74 eV (3.2 along b, 2.8 at 11° from c and 2.1 at 24° from a). The plasmon is given for light polarised in the direction in which the crystal conducts best. That polarisation's ε₁ first rises through zero at 2.70 eV, but with an ε₂ of 4.0 that is too damped to count as a plasmon. With such a loss a zero counts only if its width is under a fifth of its energy, and this one's width is 2.30 eV. The lowest zero that is sharp, or has little loss, is the plasmon at 12.61 eV.", "Up to 8 eV, the mean ε₂ of the transitions between bands has a local peak of 7.6 at 6.2 eV. For light polarised in the direction in which the crystal conducts best, the ε₂ of the transitions between bands is already over 1 at 0.3 eV, the lowest energy that is looked at, so no onset is given. A clear window, in which it stays under 1 just above the plasmon, is looked for only where the plasmon lies under 5 eV.", "At 633 nm, depending on the polarisation, the reflectance runs from 53 to 60%, a contrast of 7 points.", "Between 0.5 and 5 eV, a small sphere of it in water absorbs with its most prominent peak at 2.41 eV, where its cross-section for each volume is 44 μm² per μm³ and ε is −1.2 + 4.3i for the polarisation that absorbs most. The sphere's plasmon needs ε₁ near −3.5 and a small ε₂.", "From 0.3 eV, the lowest energy that is looked at, to 1.14 eV, ε₁ is negative for one polarisation and positive for another, and that is the widest of several such stretches. But to count as hyperbolic it has to be larger in size than ε₂ in both, and no such range is 0.05 eV wide. Within that stretch it comes nearest at 0.96 eV, where ε is −19 + 24i along b and 8.2 + 32i perpendicular to the bc plane."]}, "run_times": {"this_property": ["r²SCAN single point with independent-particle optics (12 atoms, 240 k-points, 120-point k-mesh for the optics, 180 bands, k·p interpolation between the k-points): 66 s on 16 vCPUs (AMD EPYC)."]}}